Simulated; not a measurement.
{"formula": "YS", "space_group": "Fm-3m", "property": "the elastic constants, and the bulk, shear and Young's moduli", "method": {"name": "small strains, starting from the crystal as relaxed in revPBE", "program": "our DFT code", "run_in": "revPBE", "as_run": ["Our DFT code strained the relaxed crystal, in revPBE."], "in_general": "The cell is strained slightly along each independent direction, its atoms are relaxed, and the elastic constants are read from the stresses, in the ground state's own method and magnetic order. The moduli are Hill's means for a dense polycrystal at 0 K. They say how a perfect crystal gives at first, and nothing of when it yields or breaks. Our DFT code, VASP or ABINIT gives the forces and stresses, and our own scripts fit the constants to them. Outside our DFT code they also relax the atoms, and they correct VASP's stress for its cutoff."}, "notes": ["Our DFT code strained the relaxed crystal, in revPBE."], "caution": "Some of these results are doubtful; see the notes after them.", "structure": {"cell": {"a": 5.562}, "sites": [["Y", "4a", 0, 0, 0], ["S", "4b", 0.5, 0.5, 0.5]], "relaxed_in": "revPBE", "starting_structure": "a measured one from the Crystallography Open Database"}, "values": {"bulk_modulus_in_GPa": 89, "shear_modulus_in_GPa": 41, "Young's_modulus_in_GPa": 107}, "notes_on_the_results": {"notes": ["Elastic constants in GPa (atoms relaxed under strains of about 2%): C₁₁ = 214, C₁₂ = 27.1, C₄₄ = 22.1.", "A polycrystal, by Hill's mean: bulk modulus 89.4 GPa, shear modulus 41.3 GPa, Young's modulus 107 GPa, Poisson's ratio 0.30. The crystal is so anisotropic that the mean is only a rough guide, since Reuss's and Voigt's bounds put the shear modulus between 31.8 and 50.7 GPa."]}, "run_times": {"this_calculation": ["Our DFT code, revPBE relaxation in a fixed cell for the elastic constants, 2 runs (2 atoms, 21×21×21 k-mesh, 1 step): 8 to 9 s each on 16 vCPUs."]}}